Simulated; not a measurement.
{"formula": "Ca2MgSi2O7", "space_group": "P-42_1m", "property": "electronic permittivity and Born charges", "method": {"name": "HSE06 perturbation theory, with the ions held, on the structure from r²SCAN", "program": "dft", "known_error": "In our tests of HSE06 on 19 crystals without moments, the electronic permittivity was typically 2% from the measured one, and at worst 35% too low."}, "notes": ["The indices and the reflectance, at normal incidence, hold well below the gap and above the vibrations, and the polarisability is by Clausius and Mossotti's relation. A single permittivity is a mean over directions, and the single index and the reflectance follow from the mean electronic permittivity. The principal indices are listed lowest first, and the birefringence is their spread.", "Tensors have x along a and y in the plane of a and b, and a Born tensor is that of the atom at its site's listed position, with a row for each direction of the field. An element's sites are numbered in the structure's order.", "The structure's stability wasn't tested in HSE06.", "The remaining notes are on the crystal's structure and ground state.", "The gap in r²SCAN is typically 20 to 30% too narrow, by our tests."], "structure": {"cell": {"a": 7.821, "c": 4.984}, "sites": [["Ca", "4e", 0.1682, 0.6682, 0.4956], ["Mg", "2a", 0, 0, 0], ["Si", "4e", 0.3591, 0.8591, 0.0689], ["O", "2c", 0, 0.5, 0.8141], ["O", "4e", 0.3582, 0.8582, 0.7477], ["O", "8f", 0.0819, 0.1847, 0.7813]], "relaxed_in": "r²SCAN", "starting_structure": "a calculated one from the Materials Project"}, "values": {"electronic_permittivity": 2.66, "refractive_index": 1.63, "principal_refractive_indices": [1.628, 1.628, 1.636], "birefringence": 0.008, "reflectance_below_the_gap": 0.057, "electronic_polarisability_Å3_per_formula_unit": 13.0, "electronic_permittivity_tensor": [[2.65, 0, 0], [0, 2.65, 0], [0, 0, 2.68]], "born_charges_e": [{"site": "Ca", "mean": 2.39, "tensor": [[2.36, 0.26, -0.16], [0.26, 2.36, -0.16], [-0.04, -0.04, 2.46]]}, {"site": "Mg", "mean": 1.93, "tensor": [[2.09, -0.02, 0], [0.02, 2.09, 0], [0, 0, 1.61]]}, {"site": "Si", "mean": 2.83, "tensor": [[2.76, 0.09, 0.03], [0.09, 2.76, 0.03], [-0.02, -0.02, 2.97]]}, {"site": "O1", "mean": -1.88, "tensor": [[-2.05, 0.74, 0], [0.74, -2.05, 0], [0, 0, -1.55]]}, {"site": "O2", "mean": -1.76, "tensor": [[-1.52, -0.09, -0.04], [-0.09, -1.52, -0.04], [-0.02, -0.02, -2.22]]}, {"site": "O3", "mean": -1.75, "tensor": [[-1.67, -0.08, 0.03], [-0.16, -1.95, -0.18], [0.04, -0.08, -1.62]]}]}, "measured": ["The measured refractive index is 1.64, for light polarised along c (quoted by Mindat).", "The measured refractive index is 1.632, for light polarised in the basal plane (quoted by Mindat).", "An index that is measured with visible or near-infrared light lies above its long-wavelength limit, and the more so the nearer the light is to the gap.", "Measured: refractive index 1.63 (akermanite, at 589 nm, single value for birefringent crystal).", "Measured: size of the birefringence 0.008 (åkermanite).", "Measured: size of the birefringence 0.006 (åkermanite).", "Measured: size of the birefringence 0.007 (akermanite, at 589 nm)."], "ground_state": {"method": "r²SCAN", "program": "dft", "energy_above_hull_meV_per_atom": 21, "magnetic_order": "none"}, "run_times": {"this_property": ["HSE06 single point (24 atoms, 8 k-points): 12 s on 16 vCPUs (AMD EPYC).", "HSE06 DFPT permittivity and Born charges with their ground state (24 atoms, 8 k-points): 3.0 min on 16 vCPUs (AMD EPYC).", "Together these used 52 vCPU-minutes."]}}